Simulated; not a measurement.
{"formula": "Ba4Ti11O26", "space_group": "P1", "property": "surface energy and band edges", "of": {"face": "(0 0 1)", "terminations": ["2 O, with Ti2O2 at 0.83 Å beneath it as cut", "2 O, with Ti at 0.16 Å beneath it as cut"]}, "method": {"name": "r²SCAN on a slab", "program": "dft"}, "notes": ["The cut breaks 11.8 Ba–O (2.93 to 3.22 Å) and 6.7 Ti–O (1.91 to 1.97 Å) bonds per nm², for the two new faces together.", "The slab's two sides differ, so its energy and stress are their means, and any pair of numbers is in the order of the terminations.", "The slab is bare and stoichiometric. A learned potential (PET-OMat) chose its cut.", "The remaining notes are on the crystal's structure and ground state.", "In a wide-gap oxide of Ti, V, Nb, Ta, Mo or W, the gap in r²SCAN is typically 0 to 15% below the measured edge of absorption, by our tests."], "caution": "Some of these results are doubtful; see the notes after them.", "values": {"mean_surface_energy_J_per_m2": null, "ionisation_energy_eV": null, "electron_affinity_eV": null}, "structure": {"cell": {"a": 7.769, "b": 7.886, "c": 9.938, "alpha": 91.8, "beta": 113.01, "gamma": 104.22}, "sites": [["Ba", "1a", 0, 0, 0], ["Ba", "1a", 0.1627, 0.798, 0.4339], ["Ba", "1a", 0.5135, 0.9904, 0.0004], ["Ba", "1a", 0.6832, 0.7987, 0.4357], ["Ti", "1a", 0.041, 0.5591, 0.7904], ["Ti", "1a", 0.1557, 0.2394, 0.6748], ["Ti", "1a", 0.2349, 0.6603, 0.127], ["Ti", "1a", 0.3424, 0.4285, 0.4612], ["Ti", "1a", 0.3741, 0.3995, 0.0114], ["Ti", "1a", 0.4549, 0.1422, 0.3256], ["Ti", "1a", 0.5479, 0.5709, 0.7954], ["Ti", "1a", 0.6503, 0.2376, 0.6721], ["Ti", "1a", 0.843, 0.4253, 0.4583], ["Ti", "1a", 0.8507, 0.4028, 0.0109], ["Ti", "1a", 0.9528, 0.1406, 0.3227], ["O", "1a", 0.0328, 0.0519, 0.5282], ["O", "1a", 0.0934, 0.3872, 0.4763], ["O", "1a", 0.1059, 0.4229, 0.9874], ["O", "1a", 0.1617, 0.7554, 0.9326], ["O", "1a", 0.2218, 0.1618, 0.8493], ["O", "1a", 0.2239, 0.1773, 0.3409], ["O", "1a", 0.2826, 0.4999, 0.803], ["O", "1a", 0.3049, 0.5651, 0.3143], ["O", "1a", 0.3487, 0.9048, 0.2291], ["O", "1a", 0.3955, 0.2408, 0.1456], ["O", "1a", 0.4095, 0.3001, 0.6545], ["O", "1a", 0.4582, 0.6211, 0.115], ["O", "1a", 0.4684, 0.6308, 0.6014], ["O", "1a", 0.5314, 0.0482, 0.524], ["O", "1a", 0.5847, 0.3776, 0.4704], ["O", "1a", 0.5935, 0.4145, 0.9676], ["O", "1a", 0.6493, 0.78, 0.89], ["O", "1a", 0.7216, 0.1649, 0.8478], ["O", "1a", 0.7217, 0.1772, 0.3461], ["O", "1a", 0.7829, 0.4999, 0.8015], ["O", "1a", 0.812, 0.5632, 0.3306], ["O", "1a", 0.8547, 0.9266, 0.2346], ["O", "1a", 0.8853, 0.2496, 0.1446], ["O", "1a", 0.9158, 0.3058, 0.6661], ["O", "1a", 0.973, 0.6416, 0.6161], ["O", "1a", 0.982, 0.6253, 0.115]], "relaxed_in": "r²SCAN", "starting_structure": "a calculated one from the Materials Project", "slab": {"atoms": 123, "thickness_A": 27.2, "surface_cell": {"a": 7.77, "b": 7.89, "gamma": 104.2}}}, "ground_state": {"method": "r²SCAN", "program": "dft", "energy_above_hull_meV_per_atom": 35, "magnetic_order": "none"}, "notes_on_the_results": {"notes": ["As cut, the slab has an electric field inside, from a polar cut or from charge that passes between its sides, and it wasn't relaxed. Another termination of this face needn't have one. Such a field tilts a slab's levels, and makes its energy depend on its thickness. So its figures are unreliable, and none is given as a value.", "The remaining notes are on the crystal's structure and ground state.", "Another structure of this formula, one from the Materials Project in space group P1 too but with its atoms arranged differently, lies 12 meV per atom below the crystal."], "on_the_method": {"known_error": "None applies, since it gives no value."}}, "run_times": {"this_property": ["The learned potential PET-OMat, first guess at the structure, which DFT may not use (41 atoms): 20 s on 4 vCPUs (AMD EPYC).", "The learned potential PET-OMat, screening and relaxations of candidate slabs, 6 runs: from 2.4 min (at most 128 atoms, 1 face) to 11 min (at most 128 atoms, 13 faces) on 16 vCPUs, summing to 28 min.", "r²SCAN single point, 30 runs: from 12 s (41 atoms, 36 k-points) to 21 min (123 atoms, 42 k-points, cell with vacuum) on 16 vCPUs, summing to 3.0 h.", "r²SCAN single point (205 atoms, 28 k-points, cell with vacuum): 11 min on 32 vCPUs (Intel Xeon).", "r²SCAN relaxation in a fixed cell, 2 runs (3 k-points, cell with vacuum, 9 steps): 3.8 min (123 atoms) and 6.1 min (205 atoms) on 16 vCPUs (Intel Xeon).", "r²SCAN single point with band energies, 3 runs: from 16 s (41 atoms, 18 k-points, bands at 1 k-point) to 11 min (205 atoms, 6 k-points, bands at 17 k-points, cell with vacuum) on 16 vCPUs (Intel Xeon), summing to 12 min.", "HSE06 single point with band energies (41 atoms, 12 k-points, bands at 4 k-points): 1.9 min on 16 vCPUs (Intel Xeon).", "HSE06 single point (123 atoms, 2 k-points, cell with vacuum): 5.1 min on 16 vCPUs (Intel Xeon).", "Together these used 70 vCPU-hours.", "These runs were for 9 cuts of its faces together."]}}